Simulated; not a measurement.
{"formula": "Ca4PS2", "space_group": "Cmcm", "property": "band gap", "method": {"name": "HSE06, without phonons or spin–orbit coupling", "program": "dft", "known_error": "We have no test on such magnets, and in our tests on 44 magnetic insulators of 3d metals HSE06 missed the measured gap by 0.7 eV on average."}, "notes": ["Whether the gap is direct is judged in the zone of the magnetic cell, which is twice as large as the crystal's primitive cell and folds its bands.", "The remaining notes are on the crystal's structure and ground state.", "r²SCAN+rVV10 can choose the wrong magnetic order, or give one to a crystal that really has none."], "values": {"band_gap_eV": 0.73, "gap_type": "indirect", "least_direct_gap_eV": 0.84}, "structure": {"cell": {"a": 4.02, "b": 13.038, "c": 13.349}, "sites": [["Ca", "4a", 0, 0, 0], ["Ca", "4c", 0, 0.4547, 0.25], ["Ca", "8f", 0, 0.274, 0.6276], ["P", "4c", 0, 0.1131, 0.25], ["S", "8f", 0, 0.3661, 0.0581]], "relaxed_in": "r²SCAN+rVV10", "starting_structure": "a calculated one from the Alexandria database"}, "ground_state": {"method": "r²SCAN+rVV10", "program": "dft", "energy_above_hull_meV_per_atom": 83, "band_gap_eV": 0.42, "magnetic_order": "antiferromagnetic"}, "notes_on_the_results": {"notes": ["The remaining notes are on the crystal's structure and ground state.", "Each spin is spread over several atoms or lies between them. The spin density's absolute value adds up to 0.89 μB per formula unit, and the moments within atomic spheres, without their signs, to 0.20. The state that counts as parallel spins has a net moment of 1.00 μB per formula unit."]}, "run_times": {"this_property": ["HSE06 single point with band energies (28 atoms, 12 k-points, bands at 6 k-points, spin-polarised): 2.0 min on 32 vCPUs (Intel Xeon)."]}}